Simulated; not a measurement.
{"formula": "Sr2Ir2Cu", "space_group": "Immm", "property": "Bader charges", "method": {"name": "r²SCAN, with Bader's analysis of the density", "program": "our DFT code", "known_error": "In our tests on over 100 crystals, our DFT code's and VASP's mean charges of an element differed by 0.01 e in the median, and by about 0.3 e at most, in perchlorates, where our DFT code's match a calculation with all the electrons."}, "notes": ["A Bader charge is not an oxidation state: in a salt it's usually smaller, and in an alloy it also counts how the atoms share the space.", "Our own script averages the atoms' charges, and gives any maximum of the density on a bond between two like atoms of a non-metal or metalloid to those atoms.", "Electrons between the atoms, as in an electride, count as an atom's unless the density has a maximum there.", "The values leave out spin–orbit coupling."], "values": {"mean_charges_e": {"Sr": 1.32, "Ir": -1.2, "Cu": -0.23}, "mean_basin_volumes_Å3": {"Sr": 18.9, "Ir": 27.5, "Cu": 18.8}}, "structure": {"cell": {"a": 4.583, "b": 5.055, "c": 9.634}, "sites": [["Sr", "4i", 0, 0, 0.3093], ["Ir", "4g", 0, 0.255, 0], ["Cu", "2b", 0, 0.5, 0.5]], "relaxed_in": "r²SCAN", "starting_structure": "a calculated one from the Alexandria database"}, "ground_state": {"method": "r²SCAN", "program": "our DFT code", "energy_above_hull_meV_per_atom": 15, "magnetic_order": "none"}, "run_times": {"this_property": ["Our DFT code, r²SCAN single point with Bader charges (5 atoms, 864 k-points): 24 s on 4 vCPUs (AMD EPYC)."]}}